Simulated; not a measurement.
{"formula": "EuAu5Ga", "space_group": "I-4m2", "property": "Bader charges", "method": {"name": "r²SCAN, with Bader's analysis of the density", "program": "our DFT code", "known_error": "In our tests on over 100 crystals, our DFT code's and VASP's mean charges of an element differed by 0.01 e in the median, and by about 0.3 e at most, in perchlorates, where our DFT code's match a calculation with all the electrons."}, "notes": ["Sites are numbered by element in the order of the structure's list, and are given only where an element's atoms differ by 0.05 e or more.", "A Bader charge is not an oxidation state: in a salt it's usually smaller, and in an alloy it also counts how the atoms share the space.", "Our own script averages the atoms' charges, and gives any maximum of the density on a bond between two like atoms of a non-metal or metalloid to those atoms.", "Electrons between the atoms, as in an electride, count as an atom's unless the density has a maximum there.", "The values leave out spin–orbit coupling.", "The remaining notes are on the crystal's structure and ground state.", "r²SCAN puts Eu's filled 4f levels too high, which narrows the gap of a compound of divalent Eu or closes it, and its volume can be 5% too small.", "r²SCAN can choose the wrong magnetic order in a metal."], "caution": "The crystal's structure or ground state is in some doubt; see the notes after the results.", "structure": {"cell": {"a": 7.176, "c": 5.302}, "sites": [["Eu", "2a", 0, 0, 0], ["Au", "2c", 0, 0.5, 0.25], ["Au", "8g", 0.3051, 0.3051, 0], ["Ga", "2d", 0, 0.5, 0.75]], "relaxed_in": "r²SCAN", "starting_structure": "a calculated one, made by putting other elements into a structure from the Materials Project or the Crystallography Open Database and relaxing it with the learned potential PET-OMat"}, "values": {"mean_charges_e": {"Eu": 1.48, "Au": -0.43, "Ga": 0.67}, "charges_of_unlike_sites_e": {"Au1": -0.28, "Au2": -0.47}, "mean_basin_volumes_Å3": {"Eu": 18.2, "Au": 20.9, "Ga": 13.9}}, "ground_state": {"method": "r²SCAN", "program": "our DFT code", "energy_above_hull_meV_per_atom": 5, "magnetic_order": "ferromagnetic", "kind_of_order_is_decided_in_this_method": false}, "notes_on_the_results": {"notes": ["The remaining notes are on the crystal's structure and ground state.", "The magnetic order is undecided, since the lowest states are too close to rank with confidence.", "Spin–orbit coupling takes the ground state's density of states at the Fermi level from 0.41 to 0.62 per eV per atom. So large a change may come from a sharp peak, and is then unreliable."]}, "run_times": {"this_property": ["Our DFT code, r²SCAN single point with Bader charges (7 atoms, 768 k-points, spin-polarised): 94 s on 4 vCPUs (AMD EPYC)."]}}